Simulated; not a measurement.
{"property": "migration barrier of a dopant or an impurity", "host": "InGaAs2", "host_structure": "ordered zinc-blende", "guest": "Cl", "defect": "interstitial Cl", "charge": -1, "unpaired_electrons": 0, "choice_of_charge": "A rough first look in r²SCAN tried the charges +1 and −1. This one was taken as the usual ion. It needn't be the stable one at a given Fermi level.", "definition": "The highest point of the lowest path that was found on which the guest can travel without end in at least one direction, counted from the defect's lowest form (a form is a relaxed local minimum), at a fixed charge and spin. As for diffusion in equilibrium, the path needn't pass through that form, though a guest that starts there has to get out of it first. The guest may take a host atom's site while that atom stays beside it (within 3.3 Å for the lowest form, unless the path has a lower one, and about 4.7 Å on the way, or 0.3 Å more in the larger cell). It leaves out the energy to form the defect, and any trapping at others.", "method": "Plane-wave PAW DFT in our DFT code, on the host's r²SCAN lattice, with the supercell fixed and all atoms free. Forms were relaxed from many starts and joined by climbing-image elastic bands, in r²SCAN at 420 eV, in 64 sites with 2×2×2 k-points. The search then went on from its low forms and hops in 144 sites with one mean-value k-point. In all it took 93 relaxations and 48 bands in r²SCAN. r²SCAN's barrier is from single points on the deciding structures, at 520 eV with 2×2×2 k-points. HSE06's adds to each of those the change from r²SCAN to HSE06 in the 64-site cell, where both relaxed the forms and the bands. HSE06 had no search of its own. The barrier has no spin polarisation. Single points at 420 eV, with the searches' k-points, then tested the lowest form and the highest saddle against r²SCAN's triplet and, if that lay under 2.5 eV above, against a start with opposite spins. Warnings about magnetism can come from those. A charged cell has a uniform background, and no correction, which would nearly cancel in a barrier. There is no zero-point, thermal, spin–orbit or added dispersion term.", "known_errors": "Against measured barriers of interstitials, r²SCAN missed 13 in covalent semiconductors, mostly silicon, by 0.11 eV on average (at worst 0.75 too low); 5 of H, Li and He in TiO₂, SnO₂ and In₂O₃ by 0.42 eV on average (at worst 1.15 too low); and 10 loosely measured ones, most in nitrides, by 0.43 eV on average (at worst 1.15 too low). HSE06 did about as well. None was of a halogen or in HfO₂, ZrO₂ or Al₂O₃, and a measured barrier can include trapping or be along a harder direction. The search can miss a lower form or path. A second one, with other random starts and twice the effort, moved 3 of 97 barriers by over 0.1 eV. VASP, on the same structures, came within 0.02 eV of 18 r²SCAN barriers of closed-shell defects in hosts with a gap, on average, and 0.11 at worst.", "doubts": ["Some of these results are doubtful; see the notes after them."], "migration_barrier_eV": {"r2SCAN": 0.49, "HSE06": 0.51}, "r2SCAN_barrier_is_for_travel": "within the (0 0 1) plane", "directions": {"about": "These are r²SCAN's as relaxed, and those by extent count from form A. Directions and planes are in the conventional cell, and stand for their equivalents, which together may span more dimensions than one path does. All but the lowest had a lighter search, and so are upper bounds.", "r2SCAN_barriers_by_extent_of_travel_eV": {"within the (0 0 1) plane": 0.49, "in all three dimensions": 0.96}}, "path": {"about": "Structures and energies here are r²SCAN's as relaxed, before the final single points, and energies count from form A. A letter stands for all of a form's copies by symmetry, and a hop may be taken either way. Up to five of the lowest forms are listed, with those on the path. Other atoms than those named may lie well off their sites.", "forms": {"A": {"r2SCAN_energy_eV": 0.0, "is": "Cl between the sites, with a displaced As atom 3.0 Å from it. Nearest to the guest are 1 Ga at 2.21 Å."}, "B": {"r2SCAN_energy_eV": 0.06, "is": "Cl between the sites. Nearest to the guest are 2 Ga at 2.55 Å, 2 In at 2.62 Å and 6 As at 3.04 to 3.13 Å."}, "C": {"r2SCAN_energy_eV": 0.16, "is": "Cl between the sites. Nearest to the guest are 4 As at 2.86 to 2.87 Å, 4 In at 2.89 to 2.91 Å and 2 Ga at 2.92 Å."}, "D": {"r2SCAN_energy_eV": 0.55, "is": "Cl between the sites, with a displaced As atom 3.1 Å from it. Nearest to the guest are 1 Ga at 2.39 Å and 2 In at 2.83 to 2.84 Å."}, "E": {"r2SCAN_energy_eV": 0.91, "is": "Cl between the sites. Nearest to the guest are 1 In at 2.43 Å, 1 In at 2.88 Å, 1 Ga at 3.02 Å and 2 As at 3.03 Å."}}, "hops": [{"hop": 1, "between": ["B", "C"], "largest_moves": "Cl by 2.5 Å", "r2SCAN_energies_along_it_eV": [0.06, 0.31, 0.49, 0.38, 0.28, 0.16], "is_the_highest": true}], "a_sequence_of_hops_that_repeats": [1, 1], "at_the_highest_saddle": "Nearest to the guest are 1 Ga at 2.30 Å, 2 In at 2.65 to 2.71 Å and 1 As at 2.82 Å.", "r2SCAN_top_of_the_lowest_path_found_that_passes_through_A_as_relaxed_eV": 0.54}, "r2SCAN_as_relaxed_by_sites_in_the_supercell_eV": {"64": 0.49, "144": 0.48, "64, for the larger cell's form and saddle": 0.52}, "structures": {"about": "The cells are the host's r²SCAN ones. The atoms are those within 4.5 Å of the guest, in Å from it, as r²SCAN relaxed them. The saddle needn't lie beside the lowest form.", "space_group": "P-4m2 (115)", "conventional_cell_ang": [[4.153, 0.0, 0.0], [0.0, 4.153, 0.0], [0.0, 0.0, 5.924]], "supercell_ang": [[12.458, 0.0, 11.847], [0.0, 12.458, 11.847], [0.0, -12.458, 11.847]], "lowest_form": ["Cl 0.00 0.00 0.00", "Ga 1.41 -0.01 1.69", "In -1.45 2.05 -1.64", "In -1.45 -2.06 -1.64", "As -2.88 -0.01 -0.94", "As 3.23 -0.01 0.08", "As 0.87 2.10 2.84", "As 0.87 -2.11 2.84", "As 0.74 2.05 -3.11", "As 0.74 -2.07 -3.11", "In 2.84 2.04 -1.53", "In 2.84 -2.06 -1.53", "Ga -3.62 -0.01 1.33", "As -1.29 4.07 0.04", "As -1.29 -4.09 0.04", "Ga 0.81 4.12 1.38", "Ga 0.81 -4.13 1.38"], "highest_saddle": ["Cl 0.00 0.00 0.00", "Ga 0.69 -1.02 1.94", "In 2.13 0.98 -1.23", "In -2.29 0.86 -1.17", "As -2.51 -1.16 0.53", "As 2.67 -1.13 0.44", "As -0.06 1.06 -2.84", "As 0.10 1.00 3.24", "Ga 0.02 3.00 1.75", "As -2.08 2.99 0.40", "As 2.11 3.04 0.40", "In -2.19 -3.09 -1.12", "In 2.12 -3.15 -1.14", "As -0.03 -3.10 -2.68", "Ga 0.00 -1.04 -4.11", "As 0.03 -3.14 3.06"]}, "notes_on_the_results": {"doubts": ["The lowest form's or the saddle's largest moves, in the smaller cell and then in HSE06, add up to over 0.8 Å, so HSE06's value is less sure."]}, "warnings_in_any_run_including_those_set_aside": {"cutoff_below_recommended": "The cutoff of 420 eV is below the recommended 500 eV.", "neb_end_point": "The first end point is at least 0.054 eV higher than another geometry on the same side of the energy maximum, so the barrier from this end point is underestimated.", "lost_moment": "An atom or the cell lost its initial magnetic moment."}, "run_times": ["a first look at one charge, with several r²SCAN relaxations side by side, in our DFT code (65 atoms): 936 s on 16 vCPUs (AMD EPYC).", "a stretch of the search, which is many r²SCAN relaxations and elastic bands, in our DFT code, 5 runs (65 to 145 atoms): 3,909 to 6,562 s each on 16 vCPUs (AMD EPYC).", "r²SCAN single point, in our DFT code, 2 runs (65 atoms): 70 to 85 s each on 16 vCPUs (AMD EPYC).", "r²SCAN single point, at the higher cutoff and on the finer mesh, in our DFT code, 4 runs (145 atoms): 267 to 349 s each on 16 vCPUs (AMD EPYC).", "relaxations in r²SCAN and then in HSE06, in our DFT code, 3 runs (65 atoms): 378 to 435 s each on 16 vCPUs (AMD EPYC).", "elastic bands in r²SCAN and then in HSE06, with their ends' relaxations, in our DFT code (65 atoms): 1,858 s on 16 vCPUs (AMD EPYC).", "HSE06 single point, in our DFT code (65 atoms): 318 s on 16 vCPUs (AMD EPYC).", "r²SCAN single points that test a closed shell against spin-polarised states, in our DFT code (145 atoms): 480 s on 16 vCPUs (AMD EPYC).", "r²SCAN and HSE06 single points that test a closed shell against spin-polarised states, in our DFT code, 2 runs (65 atoms): 1,897 to 2,004 s each on 16 vCPUs (AMD EPYC)."]}